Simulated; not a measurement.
{"subject": "Diffusion of one Ru adatom at an A step (with a square microfacet) of Ru(0001)", "series": ["Adatoms at an A step (with a square microfacet) of Ru(0001), in which the adatom changes", "Ru adatoms at an A step (with a square microfacet) of metals' close-packed faces, in which the substrate's metal changes", "Metals' own adatoms at an A step (with a square microfacet) of metals' close-packed faces, in which the metal changes"], "substrate": "The cell has Ru₁₀₈ and one adatom, in 8.07 × 19.12 Å at 90°, and is 24.5 Å high. It was cut from the hcp crystal (a = 2.691 Å in PBEsol, and r²SCAN+rVV10's c/a of 1.577), with close-packed rows along x, and its lowest 54 atoms are held. The slab is the vicinal (1 0 -1 8) face, whose straight steps have no kinks and lie only four or five rows apart. The clean slab was relaxed in each semilocal method, also from one random shake, which found nothing lower by over 0.02 eV. No other reconstruction was tried, whatever the real face does.", "method": {"PBEsol": "Plane-wave PAW in the DFT code, with a cutoff of 420 eV (the middle of a smooth one), 4 × 2 k-points shifted off Γ, Gaussian smearing of 0.15 eV extrapolated to zero, and a dipole correction. Spin is collinear, with a free moment. Each site and saddle is converged to 0.03 eV/Å on DFT's own forces, and each saddle's DFT curvature along its path is negative or nearly zero, unless a doubt says otherwise. Forces had an SCF tolerance of 1e-6 eV an atom, which is looser than the default. Each energy had the default, and the program's search for lower electronic states. In a magnetic slab that search keeps the order of the slab's moments.", "r²SCAN+rVV10": "Converged in the same way at its own lattice constant (+0.2%), with a cutoff of 450 eV. Its points began at PBEsol's, and it had no search of its own for other sites or paths.", "RPBE": "Converged in the same way at its own lattice constant (+1.6%), with a cutoff of 420 eV. Its points began at PBEsol's, and it had no search of its own for other sites or paths.", "search": "The learned potential PET-MAD-S v1.6.0 and then PET-OMAD-S v1.0.0, corrected to this case's 33 PBEsol points, proposed the structures. From 18 unlike places it found 7 sites and traced 5 paths between sites, and 2 exchanges with one surface atom, of which DFT followed the lowest if it came within about 0.6 eV of the hops. Every energy here is DFT's, but which sites a saddle joins, and the stability of each point in other directions, rest on that corrected potential.", "left_out": "The energies have no zero-point or thermal part, and no spin–orbit coupling. The cell is neutral, and the surface has no defects but those named."}, "known_errors": ["Against 5 measured barriers along steps, r²SCAN+rVV10's median error is 35% (0.27 eV), and against 10 measured Ehrlich–Schwoebel barriers it is 0.15 eV (120% of their mean size), with 0.68 eV the worst. PBEsol's are 39% and 136%, and RPBE's 30% and 98%. Always guessing the median measured value would err by 18% and 0.05 eV (44%), so both miss our marks. It was noticed afterwards that one measured descent probably counts from a trap at the step's brink. Counted so, r²SCAN+rVV10's median error falls to 0.10 eV (85%), which still misses. Real steps have kinks, at which descent can be easier. On flat faces, mostly of metals, r²SCAN+rVV10's barriers have a median error of 26% against 87 measurements, which misses our mark of 20%.", "Against 26 measured adsorption energies of metal atoms, nearly all on metals, r²SCAN+rVV10's median error is 26% (0.53 eV; always guessing the measured median gives 15%), and it binds too strongly in 21. That misses our mark of 10%.", "A harder search from other starts, begun on another potential, was made for 7 random cases of this sort (1 slower one had not ended, and may do worse). It changed none of 27 barriers by over 0.03 eV, and 1 more had a value in only one of the searches. Rearranged structures are only met by chance, and it met one over 0.1 eV below the usual search's lowest in none of those cases.", "In 4 random cases at steps, one more layer with a finer k-mesh and more vacuum changed barriers by a mean of 0.02 eV (4% of their mean size) and at most 0.05 eV, and adsorption energies by a mean of 0.01 eV (1% or less of their mean size) and at most 0.01 eV. It changed one case's Ehrlich–Schwoebel barriers by more, from +0.09 to -0.06 eV by a hop, and from -0.07 to -0.16 by exchange. Wider terraces weren't tried. "], "meanings": "An adsorption energy is from the clean slab and the free atom, and is negative where the atom binds. The terrace's hop runs along the step, between the first and second rows behind the edge's own. A barrier for descending counts from the lowest site at the brink, or from the terrace's if the brink has none. An Ehrlich–Schwoebel barrier is the descent's saddle less that of the terrace's hop. In an exchange the adatom takes the place of an atom of the edge, and pushes it out to the step's foot. Exchange on the terrace and along the foot isn't covered, though on some (100) faces it is the terrace's easier move.", "doubts": ["Some of these results are doubtful; see the notes after them."], "energies_eV": {"barrier for hopping on the terrace": {"r²SCAN+rVV10": 0.496}, "barrier for hopping along the step's foot": {"PBEsol": 1.25, "r²SCAN+rVV10": 1.007, "RPBE": 1.068}, "barrier for descending by a hop": {"PBEsol": 1.083, "r²SCAN+rVV10": 0.948, "RPBE": 0.918}, "Ehrlich–Schwoebel barrier, by a hop": {"r²SCAN+rVV10": 0.573, "RPBE": 0.405}, "barrier for descending by exchange": {"PBEsol": 0.596, "r²SCAN+rVV10": 0.488, "RPBE": 0.56}, "Ehrlich–Schwoebel barrier, by exchange": {"r²SCAN+rVV10": 0.113, "RPBE": 0.047}, "energy at the step's foot, from the terrace": {"PBEsol": -1.194, "r²SCAN+rVV10": -1.152, "RPBE": -0.955}, "adsorption energy at the step's foot": {"PBEsol": -7.396, "r²SCAN+rVV10": -6.344, "RPBE": -5.701}}, "agreement_between_methods": ["The barrier for hopping along the step's foot spans 0.243 eV among these 3 methods, or 22% of their mean size.", "The adsorption energy at the step's foot spans 1.695 eV among these 3 methods, or 26% of their mean size.", "Of descent by a hop and descent by exchange, descent by exchange is lower in PBEsol, r²SCAN+rVV10 and RPBE.", "They agree on the sign of each energy that more than one of them gives."], "rates_per_second": {"about": "At 25, 100, 250 and 400 °C, for crossing one copy of that saddle from the site that its barrier counts from, by transition-state theory with no tunnelling or recrossing. Every method takes PBEsol's prefactors, which treat the adatom alone, on a held slab, as a quantum harmonic oscillator. The prefactors haven't been checked against measurements, and an error of 0.1 eV in a barrier changes a rate 49-fold at 25 °C and 5.6-fold at 400 °C.", "hopping on the terrace": {"prefactor": "3.5e12, 3.5e12, 3.5e12, 3.5e12 (from vibrations of 3.6, 3.7 and 6.7 THz at the site, and 4.0 and 6.3 THz across the saddle)", "PBEsol": "1.1e1, 2.2e3, 9.6e5, 2.8e7", "r²SCAN+rVV10": "1.5e4, 7.0e5, 5.8e7, 6.8e8", "RPBE": "1.7e2, 2.0e4, 4.7e6, 9.5e7", "fastest_over_slowest": "1.3e3, 3.2e2, 61, 24"}, "hopping along the step's foot": {"prefactor": "6.4e12, 6.3e12, 6.2e12, 6.2e12 (from vibrations of 3.8, 4.0 and 6.2 THz at the site, and 2.6 and 5.8 THz across the saddle)", "PBEsol": "4.7e-9, 8.2e-5, 5.7e0, 2.7e3", "r²SCAN+rVV10": "6.0e-5, 1.6e-1, 1.2e3, 1.8e5", "RPBE": "5.6e-6, 2.4e-2, 3.2e2, 6.3e4", "fastest_over_slowest": "1.3e4, 1.9e3, 2.2e2, 66"}, "descending by a hop": {"prefactor": "3.4e12, 3.4e12, 3.4e12, 3.4e12 (from vibrations of 3.5, 3.8 and 6.6 THz at the site, and 4.1 and 6.3 THz across the saddle)", "PBEsol": "1.7e-6, 8.0e-3, 1.2e2, 2.6e4", "r²SCAN+rVV10": "3.2e-4, 5.3e-1, 2.5e3, 2.7e5", "RPBE": "1.0e-3, 1.4e0, 4.8e3, 4.5e5", "fastest_over_slowest": "6.2e2, 1.7e2, 39, 17"}, "descending by exchange": {"prefactor": "3.5e12, 3.5e12, 3.5e12, 3.5e12 (assumed to be that for hopping on the terrace, so these rates may be tenfold off or more)", "PBEsol": "3.0e2, 3.1e4, 6.4e6, 1.2e8", "r²SCAN+rVV10": "2.0e4, 9.0e5, 7.0e7, 7.8e8", "RPBE": "1.2e3, 9.6e4, 1.4e7, 2.2e8", "fastest_over_slowest": "67, 29, 11, 6.4"}}, "sites_and_saddles_in_PBEsol": {"terrace site": {"nearest_neighbours_A": "2 Ru at 2.35, 1 Ru at 2.36", "distance_beyond_the_edge's_row_A": -2.96, "height_over_the_edge's_row_A": 1.72, "most_displaced_atom_of_the_slab": "Ru, by 0.16 Å", "adatom's_Bader_charge_e": -0.06, "adatom's_Hirshfeld_moment_muB": 0.0, "change_in_the_work_function_eV": -0.27, "atoms_around_the_adatom_A": "Ru 0.00 0.00 0.00; Ru 1.47 1.18 -1.41; Ru -1.47 1.18 -1.41; Ru 0.00 -1.31 -1.97; Ru 0.00 3.34 -1.02; Ru 2.71 -1.19 -1.99; Ru -2.71 -1.19 -1.99; Ru 0.00 0.79 -3.67"}, "saddle on the terrace": {"nearest_neighbours_A": "1 Ru at 2.29, 1 Ru at 2.30, 1 Ru at 2.66", "distance_beyond_the_edge's_row_A": -3.49, "height_over_the_edge's_row_A": 1.77, "most_displaced_atom_of_the_slab": "Ru, by 0.22 Å", "adatom's_Bader_charge_e": -0.06, "adatom's_Hirshfeld_moment_muB": 0.0, "change_in_the_work_function_eV": -0.24, "adatom's_rough_share_of_the_motion_along_the_path": 0.86, "atoms_around_the_adatom_A": "Ru 0.00 0.00 0.00; Ru 0.98 -0.82 -1.91; Ru -0.55 1.80 -1.32; Ru -1.80 -0.69 -1.83; Ru 2.25 1.65 -1.38; Ru -0.42 -2.94 -2.43; Ru -3.17 1.65 -1.41; Ru 0.89 1.32 -3.59; Ru 0.90 3.86 -0.97; Ru 3.63 -0.66 -1.94"}, "site at the brink": {"energy_over_the_terrace_site_eV": 0.116, "nearest_neighbours_A": "2 Ru at 2.35, 1 Ru at 2.38", "distance_beyond_the_edge's_row_A": -0.58, "height_over_the_edge's_row_A": 1.65, "most_displaced_atom_of_the_slab": "Ru, by 0.23 Å", "adatom's_Bader_charge_e": -0.08, "adatom's_Hirshfeld_moment_muB": 0.0, "change_in_the_work_function_eV": -0.22, "atoms_around_the_adatom_A": "Ru 0.00 0.00 0.00; Ru 1.48 1.11 -1.45; Ru -1.48 1.11 -1.45; Ru 0.00 -1.39 -1.94; Ru 2.69 -1.23 -1.95; Ru -2.70 -1.23 -1.95; Ru 0.00 0.73 -3.57"}, "saddle of the descent by a hop": {"energy_over_the_terrace_site_eV": 1.199, "nearest_neighbours_A": "2 Ru at 2.26", "distance_beyond_the_edge's_row_A": 0.89, "height_over_the_edge's_row_A": 1.53, "most_displaced_atom_of_the_slab": "Ru, by 0.14 Å", "adatom's_Bader_charge_e": -0.01, "adatom's_Hirshfeld_moment_muB": 0.22, "cell's_moment_muB": 0.22, "change_in_the_work_function_eV": -0.22, "adatom's_rough_share_of_the_motion_along_the_path": 0.94, "atoms_around_the_adatom_A": "Ru 0.00 0.00 0.00; Ru -1.46 -0.48 -1.65; Ru 1.46 -0.48 -1.65; Ru 0.00 -2.64 -2.12; Ru 1.36 1.58 -3.26; Ru -1.36 1.58 -3.26; Ru 0.00 -0.70 -3.80"}, "saddle of the descent by exchange": {"energy_over_the_terrace_site_eV": 0.712, "nearest_neighbours_A": "1 Ru at 2.26, 1 Ru at 2.39, 1 Ru at 2.56, 1 Ru at 2.68", "distance_beyond_the_edge's_row_A": -0.47, "height_over_the_edge's_row_A": 1.18, "most_displaced_atom_of_the_slab": "Ru, by 1.36 Å, with its neighbours 1 Ru at 2.26, 1 Ru at 2.37, 1 Ru at 2.41, 1 Ru at 2.70 Å", "adatom's_Bader_charge_e": -0.06, "adatom's_Hirshfeld_moment_muB": 0.24, "cell's_moment_muB": 0.3, "change_in_the_work_function_eV": -0.11, "adatom's_rough_share_of_the_motion_along_the_path": 0.44, "atoms_around_the_adatom_A": "Ru 0.00 0.00 0.00; Ru -1.10 1.83 -0.75; Ru 0.98 -1.55 -1.54; Ru 2.23 0.74 -1.00; Ru -1.72 -1.45 -1.46; Ru 0.95 0.54 -3.17; Ru -3.21 0.69 -0.98; Ru -1.70 0.55 -3.05; Ru -0.33 2.88 -2.73; Ru -0.37 -1.74 -3.68"}, "site at the step's foot": {"energy_over_the_terrace_site_eV": -1.194, "nearest_neighbours_A": "2 Ru at 2.45, 2 Ru at 2.55, 1 Ru at 2.64", "distance_beyond_the_edge's_row_A": 2.24, "height_over_the_edge's_row_A": -0.05, "most_displaced_atom_of_the_slab": "Ru, by 0.08 Å", "adatom's_Bader_charge_e": -0.04, "adatom's_Hirshfeld_moment_muB": 0.0, "change_in_the_work_function_eV": -0.07, "atoms_around_the_adatom_A": "Ru 0.00 0.00 0.00; Ru -1.40 -0.11 -2.01; Ru 1.40 -0.11 -2.01; Ru -1.33 -2.12 -0.43; Ru 1.34 -2.12 -0.43; Ru 0.00 2.14 -1.54; Ru 0.00 -2.40 -2.56; Ru -2.70 2.16 -1.58; Ru 2.70 2.16 -1.58; Ru 0.00 1.12 -3.94"}, "saddle along the step's foot": {"energy_over_the_terrace_site_eV": 0.056, "nearest_neighbours_A": "1 Ru at 2.33, 1 Ru at 2.46, 2 Ru at 2.78", "distance_beyond_the_edge's_row_A": 2.6, "height_over_the_edge's_row_A": 0.02, "most_displaced_atom_of_the_slab": "Ru, by 0.14 Å", "adatom's_Bader_charge_e": 0.0, "adatom's_Hirshfeld_moment_muB": 0.9, "cell's_moment_muB": 0.93, "change_in_the_work_function_eV": -0.08, "adatom's_rough_share_of_the_motion_along_the_path": 0.95, "atoms_around_the_adatom_A": "Ru 0.00 0.00 0.00; Ru 0.00 -0.42 -2.29; Ru 0.00 -2.38 -0.61; Ru 1.32 1.77 -1.68; Ru -1.32 1.77 -1.68; Ru 2.69 -0.41 -2.18; Ru -2.69 -0.41 -2.18; Ru 2.69 -2.52 -0.57; Ru -2.69 -2.52 -0.57; Ru 1.35 -2.72 -2.71; Ru -1.35 -2.72 -2.71"}}, "clean_surface": {"work_function_eV": {"PBEsol": 4.84, "r²SCAN+rVV10": 4.81, "RPBE": 4.54}, "largest_Hirshfeld_moment_of_an_atom_muB": {"PBEsol": 0.0, "r²SCAN+rVV10": 1.0, "RPBE": 0.0}}, "free_atom": {"moment_muB": {"PBEsol": 4.0, "r²SCAN+rVV10": 4.0, "RPBE": 4.0}}, "notes_on_the_results": {"doubts": ["For the saddle on the terrace, the program warned in r²SCAN+rVV10 that it couldn't confirm the electronic state as the lowest.", "The clean slab is magnetic in r²SCAN+rVV10 (up to 1.00 μB on an atom), but not in PBEsol and RPBE. That magnetism may be an error of the functional, which its values then carry."]}, "run_times": ["r²SCAN+rVV10 relaxation of a bulk metal in the DFT code (2 atoms): 12 s on 8 vCPUs (AMD EPYC).", "r²SCAN+rVV10 relaxation of a clean slab (108 atoms): 6,406 s on 16 vCPUs (AMD EPYC).", "PBEsol relaxation of a bulk metal in the DFT code (2 atoms): 8 s on 8 vCPUs (AMD EPYC).", "PBEsol relaxation of a clean slab, 2 runs (108 atoms): 129 to 625 s each on 16 vCPUs (AMD EPYC).", "search for sites and paths on the learned potential PET-MAD-S v1.6.0 (109 atoms): 300 s on 8 vCPUs (AMD EPYC).", "PBEsol single points that steer the search in the DFT code, 5 runs (109 atoms): 155 to 475 s each on 16 vCPUs (AMD EPYC).", "search for sites and paths on the learned potential PET-OMAD-S v1.0.0, corrected to the DFT points so far, 4 runs (109 atoms): 160 to 279 s each on 8 vCPUs (AMD EPYC).", "PBEsol points that settle a minimum, and its search for lower states, in the DFT code, 3 runs (109 atoms): 523 to 731 s each on 16 vCPUs (AMD EPYC).", "PBEsol points that settle a saddle, and its search for lower states, in the DFT code, 4 runs (109 atoms): 865 to 1,380 s each on 16 vCPUs (AMD EPYC).", "PBEsol single point of a clean slab, with the search for lower states, in the DFT code (108 atoms): 435 s on 16 vCPUs (AMD EPYC).", "PBEsol states of a free atom in the DFT code (1 atoms): 14 s on 8 vCPUs (AMD EPYC).", "PBEsol single points for the adatom's vibrations in the DFT code, 6 runs (109 atoms): 288 to 1,421 s each on 16 vCPUs (AMD EPYC).", "r²SCAN+rVV10 single point of a clean slab, with the search for lower states, in the DFT code (108 atoms): 4,851 s on 16 vCPUs (AMD EPYC).", "r²SCAN+rVV10 states of a free atom in the DFT code (1 atoms): 40 s on 8 vCPUs (AMD EPYC).", "r²SCAN+rVV10 points that settle a minimum, and its search for lower states, in the DFT code, 3 runs (109 atoms): 1,993 to 3,519 s each on 32 vCPUs (AMD EPYC).", "r²SCAN+rVV10 points that settle a saddle, and its search for lower states, in the DFT code, 4 runs (109 atoms): 3,917 to 6,143 s each on 32 vCPUs (AMD EPYC).", "RPBE relaxation of a bulk metal in the DFT code (2 atoms): 8 s on 8 vCPUs (AMD EPYC).", "RPBE relaxation of a clean slab, 2 runs (108 atoms): 229 to 538 s each on 16 vCPUs (AMD EPYC).", "RPBE single point of a clean slab, with the search for lower states, in the DFT code (108 atoms): 675 s on 16 vCPUs (AMD EPYC).", "RPBE states of a free atom in the DFT code (1 atoms): 16 s on 8 vCPUs (AMD EPYC).", "RPBE points that settle a minimum, and its search for lower states, in the DFT code, 3 runs (109 atoms): 598 to 870 s each on 16 vCPUs (AMD EPYC).", "RPBE points that settle a saddle, and its search for lower states, in the DFT code, 4 runs (109 atoms): 656 to 1,451 s each on 16 vCPUs (AMD EPYC)."]}